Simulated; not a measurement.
{"formula": "Fe2SiO4", "space_group": "Pnma", "property": "relaxed structure and ground state", "method": {"name": "B3LYP", "program": "dft", "in_general": "The crystal is relaxed with density functional theory in a plane-wave PAW code, using B3LYP, a hybrid functional that was fitted to molecules, with a fifth of exact exchange, with spin. DFT starts from a learned potential's guess (PET-MAD or PET-OMat) where that lies near the starting structure, and from the starting structure too where the guess goes far. A few collinear magnetic orders are tried wherever a moment survives, and the relaxation keeps the starting symmetry unless such an order lowers it. All this is at 0 K, for perfectly ordered crystals, without zero-point energy, spin–orbit coupling, a Hubbard U or long-range dispersion forces. Here r²SCAN relaxes each crystal first and searches its magnetic orders. B3LYP then relaxes it again on a coarser k-mesh, and its energy is corrected to the usual mesh by the change that r²SCAN shows between the two. In HSE06, where we tested it, that leaves an error of about 2 meV per atom in an insulator, and up to 20 in a metal. Where both functionals give a crystal no moments and a gap of over 0.15 eV, and r²SCAN shows that the coarser mesh displaces its structure, that is corrected in the same way."}, "values": {"volume_Å3_per_atom": 11.29, "density_g_per_cm3": 4.28, "formation_energy_eV_per_atom": -2.231, "band_gap_eV": 3.14, "least_direct_gap_eV": 3.22, "magnetic_order": "antiferromagnetic", "net_spin_moment_μB_per_formula_unit": 0.0, "largest_atomic_spin_moment_μB": 3.47}, "structure": {"cell": {"a": 10.623, "b": 6.119, "c": 4.862}, "sites": [["Fe", "4a", 0, 0, 0], ["Fe", "4c", 0.2176, 0.25, 0.4866], ["Si", "4c", 0.4024, 0.25, 0.9328], ["O", "4c", 0.0443, 0.25, 0.7086], ["O", "4c", 0.4093, 0.25, 0.2679], ["O", "8d", 0.1655, 0.5362, 0.2951]], "relaxed_in": "B3LYP", "starting_structure": "a measured one from the Crystallography Open Database", "before_relaxation": {"space_group": "Pnma", "cell": {"a": 10.471, "b": 6.086, "c": 4.818}, "sites": [["Fe", "4a", 0, 0, 0], ["Fe", "4c", 0.22, 0.25, 0.4853], ["Si", "4c", 0.4025, 0.25, 0.9292], ["O", "4c", 0.0471, 0.25, 0.7076], ["O", "4c", 0.4072, 0.25, 0.2687], ["O", "8d", 0.1637, 0.5383, 0.2884]]}}, "measured": ["Measured at 293 K: a = 10.471 Å, b = 6.086 Å and c = 4.818 Å (Smyth, American Mineralogist 60, 1092, 1975; COD 9000469). The relaxed volume is 2.9% larger. In the measured cell, the relaxed fractional coordinates put every atom within 0.04 Å of its measured place."], "notes_on_the_results": {"notes": ["Relaxed Fe₂SiO₄: space group Pnma, 28 atoms in the primitive cell, 11.29 Å³ per atom, 4.28 g/cm³", "Neighbours: Fe1 has 6 O (2 at 2.13, 2 at 2.14 and 2 at 2.28 Å) [FeO₆ octahedron, angles 72 to 108°]. Fe2 has 6 O at 2.06 to 2.35 Å [FeO₆ octahedron, uneven bonds, angles 68 to 117°]. Si has 4 O (1 at 1.63, 2 at 1.64 and 1 at 1.66 Å) [SiO₄ tetrahedron, angles 103 to 115°]. O1 has 1 Si at 1.66 Å and 3 Fe (1 at 2.13 and 2 at 2.14 Å). O2 has 1 Si at 1.63 Å and 3 Fe (2 at 2.13 and 1 at 2.30 Å). O3 has 1 Si at 1.64 Å and 3 Fe (1 at 2.06, 1 at 2.28 and 1 at 2.35 Å). The shortest Fe–Si distance is 2.80 Å, Fe–Fe 3.06 Å and Si–Si 3.75 Å.", "Formation energy: −2.231 eV per atom, from ferromagnetic bcc Fe (space group Im-3m), Si (space group Fd-3m) and O₂ molecules.", "Magnetism: antiferromagnetic, with no net moment. Spins are parallel out to 3.37 Å, and opposed in all of the Fe1–Fe2 pairs at 3.64 Å and in all at 3.73 Å. The spins form alternating (001) layers, 2.4 Å apart. The moments within atomic spheres, whose radii are about 0.4 of each atom's shortest bond and so grow with it, are Fe1 ±3.47, Fe2 ±3.43, O1 ±0.04, O2 ±0.10 μB. r²SCAN searched the magnetic orders from 38 collinear starts, and its best with opposed spins was then relaxed in B3LYP, as were parallel spins. In B3LYP it lies 18.4 meV per Fe below them. In r²SCAN itself, the best order with opposed spins lies 24 meV per Fe below parallel spins.", "r²SCAN had relaxed the crystal to 10.85 Å³ per atom.", "Band gap (B3LYP): 3.14 eV, indirect, from the zone-boundary point k = (0, 0, 0.5) to Γ. The least direct gap is 3.22 eV, at Γ. On this structure r²SCAN's gap is 0.51 eV, and its least direct gap is 0.57 eV. Here k is in the reciprocal axes of the conventional cell."]}, "run_times": {"this_calculation": ["The learned potential PET-OMat, first guess at the structure, which DFT may not use (28 atoms): 15 s on 4 vCPUs (AMD EPYC).", "r²SCAN single point, 8 runs (28 atoms): from 13 s (40 k-points, light settings) to 84 s (40 k-points, spin-polarised, light settings) on 4 vCPUs, summing to 8.2 min.", "r²SCAN single point, 39 runs (spin-polarised): from 12 s (28 atoms, 40 k-points, light settings) to 1.7 min (28 atoms, 120 k-points) on 16 vCPUs, summing to 22 min.", "r²SCAN single point (28 atoms, 120 k-points, spin-polarised): 1.8 min on 32 vCPUs (Intel Xeon).", "r²SCAN relaxation, 2 runs (28 atoms, 72 k-points, spin-polarised): 2.5 min (7 steps) and 2.8 min (6 steps) on 16 vCPUs.", "r²SCAN relaxation (28 atoms, 72 k-points, spin-polarised, 9 steps): 9.7 min on 32 vCPUs (AMD EPYC).", "r²SCAN relaxation, with its SCF unconverged (28 atoms, 72 k-points, spin-polarised): 2.0 min on 16 vCPUs (AMD EPYC).", "B3LYP single point, 5 runs (28 atoms, spin-polarised): from 7.9 min (32 k-points) to 26 min (30 k-points) on 16 vCPUs, summing to 84 min.", "PBEsol+U single point, 4 runs (28 atoms, 8 k-points, spin-polarised): 13 to 26 s each on 4 vCPUs (AMD EPYC), summing to 77 s.", "PBEsol+U search for the lowest filling of the orbitals, 2 runs (28 atoms, 8 k-points, spin-polarised, light settings): 40 to 87 s each on 4 vCPUs (AMD EPYC).", "B3LYP relaxation, 2 runs (28 atoms, 32 k-points, spin-polarised, 7 steps): 32 to 53 min each on 16 vCPUs (AMD EPYC).", "r²SCAN single point with band energies, 2 runs (28 atoms, 120 k-points, spin-polarised): 73 s (bands at 30 k-points) and 97 s (bands at 144 k-points) on 16 vCPUs (AMD EPYC).", "B3LYP single point with band energies (28 atoms, 30 k-points, bands at 1 k-point, spin-polarised): 6.7 min on 16 vCPUs (AMD EPYC).", "Together these used 62 vCPU-hours."]}}